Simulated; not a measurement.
{"formula": "SrGdCuSe3", "space_group": "Pnma", "property": "dielectric response", "method": {"name": "r²SCAN+rVV10 finite displacements for the vibrations and the Born charges, by forces and Berry phases, and PBEsol perturbation theory for the electronic permittivity, at 0 K, in its magnetic order", "program": "dft", "known_error": "In our tests on magnetic insulators, nearly all with a U, PBEsol's electronic permittivity on its own structures was typically 17% above the measured one (17 crystals, whose mean errors ran from 5 to 40%), and in CrN, where it stood in as it does here, both permittivities were about 35% above those of one measured film."}, "notes": ["The indices and the reflectance, at normal incidence, hold well below the gap and above the vibrations, and the polarisability is by Clausius and Mossotti's relation. A single permittivity is a mean over directions, and the single index and the reflectance follow from the mean electronic permittivity. The principal indices are listed lowest first, and the birefringence is their spread.", "Tensors have x along a and y in the plane of a and b, and a Born tensor is that of the atom at its site's listed position, with a row for each direction of the field. An element's sites are numbered in the structure's order.", "The listed frequencies are harmonic, at Γ and transverse, with each degenerate set given once. Stability away from Γ wasn't calculated.", "The remaining notes are on the crystal's structure and ground state.", "The gap in r²SCAN+rVV10 is typically 20 to 30% too narrow, by our tests.", "r²SCAN+rVV10 can choose the wrong magnetic order, or give one to a crystal that really has none."], "caution": "Some of these results are doubtful; see the notes after them.", "values": {"static_permittivity": 15.5, "electronic_permittivity": 8.09, "ionic_permittivity": 7.39, "refractive_index": 2.84, "principal_refractive_indices": [2.693, 2.904, 2.93], "birefringence": 0.237, "reflectance_below_the_gap": 0.23, "electronic_polarisability_Å3_per_formula_unit": 24.6, "static_permittivity_tensor": [[17.4, 0, 0], [0, 15.8, 0], [0, 0, 13.2]], "electronic_permittivity_tensor": [[8.59, 0, 0], [0, 8.43, 0], [0, 0, 7.25]], "born_charges_e": [{"site": "Sr", "mean": 2.79, "tensor": [[2.44, 0, 0], [0, 2.57, 0], [0.12, 0, 3.34]]}, {"site": "Gd", "mean": 3.78, "tensor": [[4.6, 0, 0.4], [0, 4.39, 0], [0.3, 0, 2.36]]}, {"site": "Cu", "mean": 0.41, "tensor": [[0.3, 0, -0.03], [0, 0.5, 0], [-0.04, 0, 0.44]]}, {"site": "Se1", "mean": -2.28, "tensor": [[-2.02, 0, 0.54], [0, -2.77, 0], [0.4, 0, -2.05]]}, {"site": "Se2", "mean": -2.32, "tensor": [[-3.07, 0, -0.06], [0, -2.01, 0], [-0.11, 0, -1.87]]}, {"site": "Se3", "mean": -2.38, "tensor": [[-2.24, 0, -0.36], [0, -2.69, 0], [-0.15, 0, -2.22]]}], "infrared_active_frequencies_cm-1": [49, 68, 71, 73, 84, 88, 92, 101, 103, 116, 119, 123, 132, 144, 150, 150, 157, 166, 167, 169, 170, 174, 182, 185, 186, 188, 191], "permittivity_that_each_adds": [0.21, 0.04, 0.03, 0.1, 0.02, 0.53, 0.24, 0.01, 0.52, 0.0, 0.51, 0.56, 0.19, 1.85, 1.32, 0.0, 0.29, 0.36, 0.14, 0.13, 0.06, 0.04, 0.13, 0.03, 0.07, 0.01, 0.0], "other_optical_frequencies_cm-1": [24, 42, 46, 56, 56, 64, 64, 64, 67, 68, 70, 77, 90, 90, 96, 96, 98, 103, 107, 118, 133, 133, 135, 139, 141, 143, 145, 151, 152, 156, 161, 162, 163, 165, 169, 170, 176, 184, 185, 187, 196, 205], "highest_polar_longitudinal_frequency_cm-1": 204}, "structure": {"cell": {"a": 10.679, "b": 4.086, "c": 13.452}, "sites": [["Sr", "4c", 0.2278, 0.25, 0.0001], ["Gd", "4c", 0.4848, 0.25, 0.2429], ["Cu", "4c", 0.2623, 0.25, 0.7217], ["Se", "4c", 0.0874, 0.25, 0.6054], ["Se", "4c", 0.2383, 0.25, 0.328], ["Se", "4c", 0.4474, 0.25, 0.6144]], "relaxed_in": "r²SCAN+rVV10", "starting_structure": "a calculated one from the Materials Project"}, "ground_state": {"method": "r²SCAN+rVV10", "program": "dft", "energy_above_hull_meV_per_atom": 0, "magnetic_order": "antiferromagnetic", "kind_of_order_is_decided_in_this_method": false}, "notes_on_the_results": {"notes": ["Perturbation theory here doesn't take r²SCAN with spin, so the electronic permittivity is PBEsol's, on the same structure. HSE06 gave no electronic permittivity. The response to a field didn't converge with the k-points of our usual mesh, and no finer one was run. So PBEsol stood in for HSE06. In our tests PBEsol+U's value was 8 to 34% above HSE06's in seven magnets, and 81% in one with a narrow gap, so it doesn't compare well with another crystal's in HSE06.", "Of the 7.39 that the ions add to the mean permittivity, 1.85 comes from the vibration at 144 cm⁻¹ (kinetic energy 64% Se, 22% Gd and 13% Sr) and 1.32 from that at 150 cm⁻¹ (52% Se, 31% Gd and 16% Cu). The lowest vibration that adds 0.1 or more is at 49 cm⁻¹ (42% Gd, 33% Se and 23% Sr), and adds 0.21. The polar vibrations' mean frequency, weighted by what each adds and taken over inverse squares, is 116 cm⁻¹.", "The lowest optical vibration's kinetic energy is 40% Se, 33% Gd and 20% Sr, and the highest one's 58% Se, 23% Gd and 18% Cu.", "With so narrow a gap the electronic permittivity can be far off.", "The structure's symmetry forbids piezoelectricity.", "For comparison, the crystal was relaxed again and calculated wholly in PBEsol, without dispersion forces. Its volume there is 2.4% smaller. Its gap on the k-mesh is then 1.04 eV. That gives a mean electronic permittivity of 8.20 and a static one of 15.8, with the lowest vibration at 24 cm⁻¹. That relaxation, and any run in PBEsol with phonons or Berry phases, count in this record's times, but not in its values.", "A separate calculation in HSE06, on the structure that is given, and free to go on to a finer k-mesh, gave a mean electronic permittivity of 6.44.", "The remaining notes are on the crystal's structure and ground state.", "The magnetic order is undecided, since the lowest states are too close to rank with confidence.", "The gap depends on the order: in r²SCAN+rVV10 and on the same k-points, another state, with a net moment of 3.5 μB per formula unit, has a gap that is 0.12 eV narrower."]}, "run_times": {"this_property": ["r²SCAN+rVV10 finite-difference Γ-point phonons with their ground state (24 atoms, 48 k-points, spin-polarised): 20 min on 16 vCPUs (AMD EPYC).", "r²SCAN+rVV10 single point with Berry-phase polarisation, 25 runs (24 atoms, 108 k-points, spin-polarised): 62 s to 4.7 min each on 16 vCPUs, summing to 53 min.", "HSE06 single point (24 atoms, 12 k-points, spin-polarised): 91 s on 16 vCPUs (AMD EPYC).", "HSE06 DFPT permittivity and Born charges with their ground state (24 atoms, 12 k-points, spin-polarised): 57 min on 32 vCPUs (AMD EPYC).", "PBEsol single point (24 atoms, 20 k-points, spin-polarised): 89 s on 4 vCPUs (Intel Xeon).", "PBEsol single point, 2 runs (24 atoms, 72 k-points, spin-polarised): 30 to 55 s each on 16 vCPUs.", "PBEsol single point with band energies, 4 runs (24 atoms, 72 k-points, spin-polarised): from 62 s (bands at 5 k-points) to 1.9 min (bands at 40 k-points) on 16 vCPUs, summing to 5.7 min.", "PBEsol DFPT permittivity and Born charges with their ground state (24 atoms, 48 k-points, further k-points of its own for the field's response, spin-polarised): 2.9 min on 16 vCPUs (AMD EPYC).", "PBEsol relaxation (24 atoms, 20 k-points, spin-polarised, 6 steps): 51 s on 16 vCPUs (Intel Xeon).", "PBEsol DFPT Γ-point phonons, permittivity and Born charges with their ground state (24 atoms, 48 k-points, further k-points of its own for the field's response, spin-polarised): 22 min on 16 vCPUs (Intel Xeon).", "Together these used 59 vCPU-hours."]}}